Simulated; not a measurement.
{"formula": "BaFeF5", "space_group": "P2_1/c", "property": "refractive index and optical absorption", "method": {"name": "r²SCAN+U by independent particles, moved to HSE06's gap, without excitons, local fields, phonons or spin–orbit coupling", "program": "dft", "known_error": "We have no test on magnets, and in our tests on 54 other crystals with direct gaps over 1.2 eV, it missed the refractive index measured below the gap by 3% on average."}, "notes": ["In a magnet one shift for all transitions is crude, and those within an ion's own shell, which colour many such crystals, are missing.", "The onsets share the error of HSE06's gap. In our tests on 44 magnetic insulators of 3d metals, HSE06 missed the measured gap, mostly an edge of absorption, by 0.7 eV on average, and was usually too wide.", "The remaining notes are on the crystal's structure and ground state.", "In our tests on five chlorides and bromides, the gap in r²SCAN with a U was up to 1.5 eV too narrow. We have tested no fluoride, whose gap may be several eV too narrow.", "r²SCAN+U can choose the wrong magnetic order, or give one to a crystal that really has none."], "structure": {"cell": {"a": 9.549, "b": 7.926, "c": 14.385, "beta": 128.03}, "sites": [["Ba", "4e", 0.1668, 0.2133, 0.3547], ["Ba", "4e", 0.2747, 0.7158, 0.5448], ["Fe", "4e", 0.2877, 0.2074, 0.6595], ["Fe", "4e", 0.3099, 0.6914, 0.3156], ["F", "4e", 0.0674, 0.2142, 0.6339], ["F", "4e", 0.1221, 0.7239, 0.1507], ["F", "4e", 0.155, 0.5558, 0.333], ["F", "4e", 0.2144, 0.6202, 0.8467], ["F", "4e", 0.2296, 0.0464, 0.5418], ["F", "4e", 0.2288, 0.1156, 0.0508], ["F", "4e", 0.3768, 0.0206, 0.7807], ["F", "4e", 0.3888, 0.1553, 0.2969], ["F", "4e", 0.4623, 0.6957, 0.7877], ["F", "4e", 0.4963, 0.6845, 0.4816]], "relaxed_in": "r²SCAN+U (U = 2.5 eV on Fe)", "starting_structure": "a measured one from the Crystallography Open Database"}, "values": {"refractive_index_at_long_wavelengths": 1.54, "electronic_permittivity": 2.36, "refractive_index_at_589_nm": 1.55, "refractive_index_at_589_nm_by_polarisation": {"along b": 1.54, "nearly perpendicular to the bc plane": 1.55, "at 9° from c": 1.57}, "birefringence_at_long_wavelengths": 0.029, "birefringence_at_589_nm": 0.031, "abbe_number": 52, "onset_of_direct_absorption_at_1_per_μm_eV": 5.2, "onset_above_band_gap_eV": 0.08, "onset_of_direct_absorption_at_10_per_μm_eV": 6.14, "direct_absorption_at_589_nm_per_μm": 0, "efficiency_of_an_ideal_solar_cell_0.5_μm_thick_by_direct_absorption_percent": 0.0}, "ground_state": {"method": "r²SCAN+U", "program": "dft", "energy_above_hull_meV_per_atom": 0, "magnetic_order": "ferrimagnetic"}, "notes_on_the_results": {"notes": ["Every transition is moved up by 1.33 eV, which makes the least direct gap 5.12 eV, as in HSE06. That is also its band gap.", "The transition across r²SCAN+U's least direct gap, at Γ, is forbidden or nearly so: its Kane energy 2|p|²/m is under 0.01 eV. The first transition at that point whose mean Kane energy is 1 eV or more lies 1.28 eV higher.", "The polarisations' onsets lie close together: their spread, from where one reaches 1 per μm to where all do, is 0.06 eV.", "Up to 12 eV, the mean ε₂, smoothed, has peaks of 0.19 at 5.7 eV, 1.6 at 6.5 eV, 1.0 at 7.8 eV and 1.6 at 8.9 eV.", "The remaining notes are on the crystal's structure and ground state.", "Its opposed Fe moments are equal, as in an antiferromagnet, and it counts as ferrimagnetic only because no symmetry relates their sites."]}, "run_times": {"this_property": ["HSE06 single point with band energies (56 atoms, 8 k-points, bands at 4 k-points, spin-polarised): 2.0 min on 32 vCPUs (AMD EPYC).", "r²SCAN+U single point with independent-particle optics, 2 runs (56 atoms, 48 k-points, spin-polarised): 4.2 min (1 k-point for the optics, 180 empty bands) and 46 min (257 empty bands) on 16 vCPUs (AMD EPYC).", "Together these used 14 vCPU-hours."]}}